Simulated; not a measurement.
{"site": "a vacancy of O", "place": "4.7 Å into the amorphous Si₄O₅N₂ from interface 1, Si(001) under Si₄O₅N₂", "stack": "Si₄O₅N₂ on Si(001)", "model": "The clean cell has 236 atoms and is 11.5 × 11.5 Å in the plane. It repeats 18 Å of Si and 11 Å of amorphous Si₄O₅N₂, with no vacuum. In the plane the Si has r²SCAN's lattice constant (a = 5.444 Å). The film is one small, fully bonded network of about 2.4 g/cm³, which stands in for the glass. The channel's atoms with one, two and three bonds to O or N number 4, 4 and 1 at interface 1, and 4, 5 and 3 at interface 2. The cell is one of 48 networks that were annealed by switching bonds under a model of springs, with six H atoms on chosen sorts of site. The learned potential PET-MAD relaxed the lowest, and r²SCAN chose among eight for a low energy, a clean gap, a small field in the channel and a usual density. The cell was aged until 47 anneals and pushes with PET-MAD proposed nothing that r²SCAN put 0.01 eV lower. r²SCAN then relaxed its atoms and its period. A real interface has many local structures, and this is only one.", "method": "Plane-wave PAW DFT in our DFT code, with waves that fade out about a cutoff of 510 eV and end at 561, the one k-point (¼, ¼, ¼) and 0.01 eV of Gaussian smearing. A model of springs sketched routes for this step, with its possible partners and the sides from which they meet. PET-MAD and another learned potential followed those, and proposed 8 routes. The meta-GGA r²SCAN took a single point at each one's top, and relaxed the ends of each, with all atoms free in a fixed lattice. It ran a climbing-image nudged elastic band of five inner images on 3 of them, and the one with about the lowest top is given, with a preference for the named bonds and for low ends. The screened hybrid HSE06 then relaxed that route's ends and band again. The values in the double range-separated hybrid HISS and the long-range corrected hybrid LC-ωPBE are single points on HSE06's structures. The values in r²SCAN+rVV10 and the GGA RPBE are single points on r²SCAN's structures. The periodic images of each stage's fitted dipole are removed by this study's own model of layered dielectrics. Every functional's start, top and end were solved with a search for lower electronic states. This is one step at one site of one model, and another mechanism can be lower. The energies have no vibrations, tunnelling or temperature.", "known_errors": "Against 10 measured activation energies of H₂'s reaction with dangling bonds and of the H's loss, with zero-point terms, HSE06 was 0.35 eV off on average (16% of their size). That missed our marks, but beat predicting no change between like cases. The others' mean misses were: HISS 0.36 eV (17%), r²SCAN 0.39 eV (18%). At the Si and Ge of a channel, its barriers counted from H₂ in the gas were on average 0.33 eV too low (21%), and its energies to free an H atom 0.48 eV too high (18%). Some of the measured barriers count from H₂ dissolved in the oxide, which could move that first error by 0.1 eV (6%) either way. Those are all in Si, SiGe, SiC or SiO₂, and no other material's, passivant's or step's energy was checked. In 162 cases drawn at random, a wider search from another seed found a top over 0.1 eV lower in r²SCAN for 11, by up to 1.05 eV (65% of its barrier). In 124 cases, VASP's r²SCAN barrier on the same structures differed by 0.01 eV on average (0.9%). A site alone was relaxed once from the clean stack's structure, with no search for lower forms. ", "notes": ["The path was begun for the named step, so a more direct one between these ends can be much lower.", "In HSE06 and r²SCAN the step between the relaxed ends differs from its name, as Si155–Si171 is parted at both ends.", "In HSE06 and r²SCAN the start reacted as it relaxed, so it was relaxed again with Si171–H237 held apart, at about a learned potential's distance. It is no minimum, and energies that count from it depend on that distance.", "In HSE06 and r²SCAN the program warned that the band's barrier is doubtful.", "In HSE06 and r²SCAN no point of the path is higher than its start, which stands for the top.", "In r²SCAN the path from the start has to climb at least 0.27 eV out of a well past the top, which is more than its barrier. So no rate is given that way.", "In r²SCAN the path passes a well of at least 0.27 eV, so it is more than one step, and only one of its tops was climbed."], "conventions": "The reaction energy is the end's less the start's. Each is this route's own local minimum, with the reactants or the products side by side, and their lowest form can lie well under it. Atoms keep their numbers in the clean stack, but for added ones and the site's own H, which follow those, and z runs across the layers. Each near atom is given in one periodic image, so a bond may cross the cell's edge. An IAO charge is an atom's charge in our DFT code's intrinsic atomic orbitals.", "bonds_in_HSE06": {"formed": ["Si171–H237"]}, "barrier_eV": {"HSE06": 0.0, "HISS": 0.0, "LC-ωPBE": 0.0, "r²SCAN": 0.0, "r²SCAN+rVV10": 0.0, "RPBE": 0.0}, "reverse_barrier_eV": {"HSE06": 3.13, "HISS": 3.39, "LC-ωPBE": 3.44, "r²SCAN": 3.01, "r²SCAN+rVV10": 2.95, "RPBE": 2.72}, "reaction_energy_eV": {"HSE06": -3.13, "HISS": -3.39, "LC-ωPBE": -3.44, "r²SCAN": -3.01, "r²SCAN+rVV10": -2.95, "RPBE": -2.72}, "eV over the neutral site alone and a free H atom": {"start": {"HSE06": 0.06, "HISS": 0.06, "LC-ωPBE": 0.06, "r²SCAN": -0.14, "r²SCAN+rVV10": -0.21, "RPBE": 0.22}, "top": {"HSE06": 0.06, "HISS": 0.06, "LC-ωPBE": 0.06, "r²SCAN": -0.14, "r²SCAN+rVV10": -0.21, "RPBE": 0.22}, "end": {"HSE06": -3.06, "HISS": -3.33, "LC-ωPBE": -3.37, "r²SCAN": -3.15, "r²SCAN+rVV10": -3.16, "RPBE": -2.5}}, "agreement_of_the_functionals": {"spread_of_the_barrier": "0.00 eV, where HSE06's barrier is 0.00 eV", "all_give_the_reaction_energy_one_sign": true}, "paths": {"HSE06": {"distance_along_it_angstrom": [0.0, 1.06, 1.62, 2.62, 3.44, 4.42, 5.49], "uncorrected_energy_eV": [0.0, -1.85, -2.5, -3.02, -2.98, -2.87, -3.13], "lengths_angstrom": {"Si155–Si171": [2.87, 3.19, 3.4, 3.67, 3.67, 4.45, 4.79], "Si171–H237": [2.45, 1.52, 1.47, 1.46, 1.46, 1.46, 1.46]}}, "r²SCAN": {"distance_along_it_angstrom": [0.0, 0.92, 2.21, 3.07, 4.23, 5.13, 6.27], "uncorrected_energy_eV": [0.0, -1.67, -2.82, -2.99, -2.81, -2.72, -3.01], "lengths_angstrom": {"Si155–Si171": [2.92, 3.14, 3.59, 3.77, 3.69, 4.43, 4.77], "Si171–H237": [2.45, 1.55, 1.46, 1.45, 1.46, 1.46, 1.46]}}}, "hydrogen's_vibrations_in_r²SCAN": {"moving_atoms_with_all_others_held": ["H237"], "harmonic_modes_per_cm": {"start": ["528i", 421, 558], "top": ["528i", 421, 558], "end": [803, 822, 2333]}, "zero_point_energy_to_add_eV": {"barrier": {"H": 0.0, "D": 0.0}, "reverse_barrier": {"H": -0.185, "D": -0.131}, "reaction_energy": {"H": 0.185, "D": 0.131}}}, "electrons_in_HSE06": {"gap of Si, eV": 1.13, "start": {"iao_charges": {"H237": 0.02, "Si171": 1.25, "Si155": 1.35}, "hirshfeld_spins": {"H237": 0.66, "Si155": 0.1}, "localised orbitals over the valence edge of Si": [{"eV": 1.86, "spin": "down", "filling": 0.0, "largest_shares": {"H237": 0.47, "Si155": 0.17, "Si171": 0.08}}]}, "top": {"iao_charges": {"H237": 0.02, "Si171": 1.25, "Si155": 1.35}, "hirshfeld_spins": {"H237": 0.66, "Si155": 0.1}, "localised orbitals over the valence edge of Si": [{"eV": 1.86, "spin": "down", "filling": 0.0, "largest_shares": {"H237": 0.47, "Si155": 0.17, "Si171": 0.08}}]}, "end": {"iao_charges": {"H237": -0.15, "Si171": 1.47, "Si155": 1.29}, "hirshfeld_spins": {"Si155": 0.64}, "localised orbitals over the valence edge of Si": [{"eV": -0.44, "spin": "up", "filling": 1.0, "largest_shares": {"Si155": 0.51, "N138": 0.1, "O200": 0.09}}]}}, "ends_in_HSE06": {"start": [{"atom": "H237", "bonds_angstrom": {}}, {"atom": "Si171", "bonds_angstrom": {"O185": 1.622, "O203": 1.67, "N129": 1.75}, "bond_angles_degrees": [99.7, 101.0, 108.8]}, {"atom": "Si155", "bonds_angstrom": {"O200": 1.621, "O209": 1.656, "N138": 1.73}, "bond_angles_degrees": [101.9, 104.3, 112.3]}], "end": [{"atom": "H237", "bonds_angstrom": {"Si171": 1.459}}, {"atom": "Si171", "bonds_angstrom": {"H237": 1.459, "O203": 1.615, "O185": 1.616, "N129": 1.729}, "bond_angles_degrees": [107.1, 107.6, 109.0, 109.8, 110.5, 112.7]}, {"atom": "Si155", "bonds_angstrom": {"O200": 1.634, "O209": 1.634, "N138": 1.74}, "bond_angles_degrees": [105.6, 106.1, 112.1]}]}, "near_atoms_in_HSE06_angstrom": {"start": {"H237": [0.0, 0.0, 0.0], "O229": [-0.07, -0.33, 2.35], "Si171": [1.66, -0.03, -1.81], "O185": [0.87, 1.35, -2.12], "O203": [0.58, -1.16, -2.39], "O218": [-2.54, -0.95, -0.55], "O204": [0.89, -2.49, 0.9], "O200": [1.68, 1.83, 1.29], "Si164": [1.05, -1.48, 2.16], "Si155": [2.67, 0.64, 0.8], "N138": [2.56, -0.76, 1.8], "Si174": [-0.97, 0.79, 3.12], "Si152": [0.64, 2.97, 1.76], "Si165": [-0.41, -1.27, -3.71], "Si157": [1.06, 2.64, -3.06], "N129": [2.95, -0.22, -2.97], "O209": [4.16, 1.28, 1.14], "Si166": [3.88, -1.73, 2.3], "O206": [3.08, -3.12, -2.45], "N134": [2.78, 2.83, -3.18], "H148": [4.62, 1.85, -1.11], "Si169": [3.54, -1.83, -3.42], "Si118": [3.56, 1.28, -3.74], "O195": [4.62, -0.84, 3.42], "Si183": [5.24, 2.36, 1.72], "O216": [4.73, 3.28, 2.95]}, "top, those over 0.1 Å from the start": {}, "end, those over 0.1 Å from the start": {"H237": [1.79, -0.57, -0.72], "O229": [0.01, -0.23, 2.29], "Si171": [1.47, -0.26, -2.1], "O185": [0.78, 1.2, -2.21], "O203": [0.4, -1.33, -2.67], "O204": [1.08, -2.42, 0.93], "O200": [1.82, 2.02, 1.53], "Si164": [1.14, -1.37, 2.17], "Si155": [2.94, 1.07, 2.25], "N138": [2.65, -0.62, 1.95], "Si174": [-0.88, 0.85, 3.12], "Si152": [0.65, 3.09, 1.83], "Si165": [-0.63, -1.35, -3.93], "Si157": [0.99, 2.54, -3.1], "N129": [2.85, -0.31, -3.14], "O209": [4.36, 1.43, 1.52], "Si166": [3.96, -1.66, 2.33], "N134": [2.7, 2.75, -3.22], "H148": [4.59, 1.86, -0.93], "Si169": [3.5, -1.91, -3.51], "Si118": [3.5, 1.22, -3.8], "O195": [4.72, -0.79, 3.46], "Si183": [5.46, 2.57, 1.83], "O216": [4.87, 3.47, 3.02]}}, "other_routes_in_r²SCAN": ["Its top lies 0.05 eV over the given one's, and in it Si155–Si171 doesn't change as named.", "Its top lies 0.06 eV over the given one's, and in it Si155–Si171 doesn't change as named.", "Its start had the H atom bonded to the stack, and not free."], "run_times": ["r²SCAN relaxation in our DFT code (236 atoms): 60 s on 16 vCPUs (AMD EPYC).", "r²SCAN single point with a search for lower states in our DFT code, 2 runs (235 to 236 atoms): 93 to 197 s each on 16 vCPUs (AMD EPYC).", "sketches of the reaction's routes from a model of springs: 3 s on 2 vCPUs (AMD EPYC).", "searches for saddles and their ends with a learned potential, and not DFT (236 atoms): 19 s on one shared H100.", "r²SCAN single point in our DFT code, 8 runs (236 atoms): 58 to 213 s each on 16 vCPUs (AMD EPYC, Intel Xeon).", "r²SCAN relaxation of a reaction's end in our DFT code, 19 runs (235 to 236 atoms): 145 to 815 s each on 16 vCPUs (AMD EPYC, Intel Xeon, Intel Xeon 6975P-C).", "search of the reaction's routes with the learned potential PET-MAD (236 atoms): 1,164 s on 16 vCPUs (AMD EPYC).", "r²SCAN relaxation of a reaction's end in our DFT code (236 atoms): 23 s on one H100.", "r²SCAN elastic band in our DFT code, 3 runs (236 atoms): 75 to 121 s each on one H100.", "r²SCAN single point with a search for lower states in our DFT code, 2 runs (236 atoms): 13 to 16 s each on one H100.", "HSE06 relaxation in our DFT code (236 atoms): 245 s on 16 vCPUs (AMD EPYC).", "HSE06 single point with a search for lower states in our DFT code (236 atoms): 29 s on one H200.", "HSE06 relaxation of a reaction's end in our DFT code, 4 runs (235 to 236 atoms): 19 to 49 s each on one H100.", "HSE06 elastic band in our DFT code (236 atoms): 290 s on one H100.", "HSE06 single point with a search for lower states in our DFT code, 3 runs (235 to 236 atoms): 38 to 43 s each on one H100.", "HISS single point with a search for lower states in our DFT code, 3 runs (235 to 236 atoms): 48 to 56 s each on one H100.", "HISS single point with a search for lower states in our DFT code (236 atoms): 48 s on one H200.", "RPBE single point with a search for lower states in our DFT code, 2 runs (236 atoms): 11 to 21 s each on one H100.", "RPBE single point with a search for lower states in our DFT code, 2 runs (235 to 236 atoms): 75 to 181 s each on 16 vCPUs (AMD EPYC, Intel Xeon).", "r²SCAN+rVV10 single point with a search for lower states in our DFT code, 2 runs (236 atoms): 15 to 26 s each on one H100.", "r²SCAN+rVV10 single point with a search for lower states in our DFT code, 2 runs (235 to 236 atoms): 184 to 316 s each on 16 vCPUs (AMD EPYC, Intel Xeon).", "LC-ωPBE single point with a search for lower states in our DFT code, 4 runs (235 to 236 atoms): 60 to 82 s each on one H100.", "r²SCAN displacements of hydrogen in our DFT code, 2 runs (236 atoms): 512 to 589 s each on 16 vCPUs (Intel Xeon)."]}